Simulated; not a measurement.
{"series": "addition to dangling bonds, as the reaction changes (crystal: 4H-SiC; face: (000-1) with bilayer steps; cover of the other sites: H; other atom's group: H; at a bare Si atom at a step's edge)", "what_changes": "the reaction", "about": "These values are gathered from the members' own records, and the series may have further members that aren't given here. A pair of members is compared in the methods that have both. The methods disagree on it if two put it in opposite orders, each by more than any stated margin, and it's otherwise too close to tell if one is within that margin. Signs are counted likewise. A percentage is null where the mean size is within the margin. Agreement between methods doesn't show that they're right.", "quantities": [{"quantity": "the largest rise on the whole way from the reactants to the products, any desorption included, in eV", "methods_and_checks": ["Plane-wave PAW DFT on slabs in the DFT code, with no zero-point terms. A learned potential proposed the structures, r²SCAN+rVV10 converged them, and any other method is a single point on those. This sort of step missed our check against measurements. Against the measured activation energy of acetylene's sticking on Si(001), with zero-point terms added and the lowest of our mechanisms, r²SCAN+rVV10 was 0.50 eV too low (311% of its size). On the same structures the error was 0.48 eV (302%) in HSE06-D3(BJ), 0.41 eV (255%) in rev-vdW-DF2, 0.01 eV (6%) in RPBE. An apparent activation energy of sticking is only a rough measure of the saddle's energy from the gas. RPBE has no dispersion term, so can put a state that dispersion binds, as it does a large adsorbed molecule, far too high. The methods' agreement is therefore also counted without it. A value “on a cluster” is a hybrid's on the slab, corrected to the named method on a cluster that is cut from it, and so isn't independent of that hybrid's."], "members": [{"member": "C₂H₂(g) → C₂H₂*", "note": "Its own record lists a doubt.", "r²SCAN+rVV10": 0.11, "CCSD(T) on a cluster": 0.21, "HSE06-D3(BJ)": 0.14, "rev-vdW-DF2": 0.11, "RPBE": 0.22, "ωB97M-V": 0.17}, {"member": "C₂H₄(g) → C₂H₄*", "note": "No saddle was found.", "r²SCAN+rVV10": 0.0}, {"member": "SiCl₂(g) → SiCl₂*", "note": "No saddle was found.", "r²SCAN+rVV10": 0.0}, {"member": "SiHCl(g) → SiHCl*", "note": "No saddle was found.", "r²SCAN+rVV10": 0.0}, {"member": "SiH₂(g) → SiH₂*", "note": "No saddle was found. Its own record lists a doubt.", "r²SCAN+rVV10": 0.0}]}, {"quantity": "the reaction energy, in eV", "methods_and_checks": ["Plane-wave PAW DFT on slabs in the DFT code, with no zero-point terms. A learned potential proposed the structures, r²SCAN+rVV10 converged them, and any other method is a single point on those. This sort of step missed our check against measurements. Against the measured activation energy of acetylene's sticking on Si(001), with zero-point terms added and the lowest of our mechanisms, r²SCAN+rVV10 was 0.50 eV too low (311% of its size). On the same structures the error was 0.48 eV (302%) in HSE06-D3(BJ), 0.41 eV (255%) in rev-vdW-DF2, 0.01 eV (6%) in RPBE. An apparent activation energy of sticking is only a rough measure of the saddle's energy from the gas. RPBE has no dispersion term, so can put a state that dispersion binds, as it does a large adsorbed molecule, far too high. The methods' agreement is therefore also counted without it. A value “on a cluster” is a hybrid's on the slab, corrected to the named method on a cluster that is cut from it, and so isn't independent of that hybrid's."], "members": [{"member": "C₂H₂(g) → C₂H₂*", "note": "Its own record lists a doubt.", "r²SCAN+rVV10": -1.29, "CCSD(T) on a cluster": -1.14, "HSE06-D3(BJ)": -1.37, "rev-vdW-DF2": -1.08, "RPBE": -0.57, "ωB97M-V": -1.23}, {"member": "C₂H₄(g) → C₂H₄*", "r²SCAN+rVV10": -1.01, "CCSD(T) on a cluster": -0.92, "HSE06-D3(BJ)": -1.09, "rev-vdW-DF2": -0.78, "RPBE": -0.21, "ωB97M-V": -1.03}, {"member": "SiCl₂(g) → SiCl₂*", "r²SCAN+rVV10": -1.95, "CCSD(T) on a cluster": -1.84, "HSE06-D3(BJ)": -2.23, "rev-vdW-DF2": -1.72, "RPBE": -1.03, "ωB97M-V": -1.79}, {"member": "SiHCl(g) → SiHCl*", "r²SCAN+rVV10": -2.38, "CCSD(T) on a cluster": -2.21, "HSE06-D3(BJ)": -2.6, "rev-vdW-DF2": -2.12, "RPBE": -1.55, "ωB97M-V": -2.17}, {"member": "SiH₂(g) → SiH₂*", "note": "Its own record lists a doubt.", "r²SCAN+rVV10": -2.74, "CCSD(T) on a cluster": -2.55, "HSE06-D3(BJ)": -2.92, "rev-vdW-DF2": -2.5, "RPBE": -2.04, "ωB97M-V": -2.52}], "agreement": {"margin": 0.03, "all methods but CCSD(T) on a cluster and RPBE": {"on_each_member's_sign": {"agree": 5, "disagree": 0}, "on_each_pair's_order": {"agree": 10, "disagree": 0}}, "all methods": {"on_each_member's_sign": {"agree": 5, "disagree": 0}, "on_each_pair's_order": {"agree": 10, "disagree": 0}}, "HSE06-D3(BJ) against r²SCAN+rVV10": {"on_each_member's_sign": {"agree": 5, "disagree": 0}, "on_each_pair's_order": {"agree": 10, "disagree": 0}, "mean_difference": -0.168, "mean_absolute_difference_as_percent_of_the_mean_size": 9.0, "mean_absolute_difference_in_changes_between_members_as_percent_of_their_mean_size": 11.9}, "rev-vdW-DF2 against r²SCAN+rVV10": {"on_each_member's_sign": {"agree": 5, "disagree": 0}, "on_each_pair's_order": {"agree": 10, "disagree": 0}, "mean_difference": 0.234, "mean_absolute_difference_as_percent_of_the_mean_size": 12.5, "mean_absolute_difference_in_changes_between_members_as_percent_of_their_mean_size": 2.4}, "ωB97M-V against r²SCAN+rVV10": {"on_each_member's_sign": {"agree": 5, "disagree": 0}, "on_each_pair's_order": {"agree": 10, "disagree": 0}, "mean_difference": 0.126, "mean_absolute_difference_as_percent_of_the_mean_size": 7.2, "mean_absolute_difference_in_changes_between_members_as_percent_of_their_mean_size": 13.8}, "CCSD(T) on a cluster against r²SCAN+rVV10": {"on_each_member's_sign": {"agree": 5, "disagree": 0}, "on_each_pair's_order": {"agree": 10, "disagree": 0}, "mean_difference": 0.142, "mean_absolute_difference_as_percent_of_the_mean_size": 7.6, "mean_absolute_difference_in_changes_between_members_as_percent_of_their_mean_size": 5.7}, "RPBE against r²SCAN+rVV10": {"on_each_member's_sign": {"agree": 5, "disagree": 0}, "on_each_pair's_order": {"agree": 10, "disagree": 0}, "mean_difference": 0.794, "mean_absolute_difference_as_percent_of_the_mean_size": 42.4, "mean_absolute_difference_in_changes_between_members_as_percent_of_their_mean_size": 12.1}}}]}